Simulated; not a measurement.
{"molecule": "BaO", "what": "The cross section and rate for the ionisation of barium monoxide by electrons, with its polarisability, in the gas", "formula": "BaO", "about": "Each species is calculated as one molecule in vacuum, in its lowest form found. Molecules are chosen to fill series, and some have never been made.", "series": ["The ions of MO, in the gas"], "method": {"structure": "The lowest form found of the neutral, a singlet, from starts that the learned potential OrbMol-v2 proposed. It was relaxed in ωB97X-D3(BJ), in PySCF.", "cross_section": "The binary-encounter-Bethe (BEB) model of Kim and Rudd (Phys. Rev. A 50, 3954), a formula with no fitted constant, on the binding and kinetic energies of Hartree–Fock orbitals from PySCF 2.15.1. Those are in def2-TZVP. The level with the largest share (93%) of the orbital that ωB97X-D3(BJ)'s ion lacks is moved to ωB97M-V's vertical ionisation energy, as is any that lies above that, and the others keep Hartree–Fock's energies, which are often too deep. The rates depend strongly on those levels, so they're rougher than the peak. It's the total over all the ions that a collision gives, but leaves out excitation followed by autoionisation. Orbitals of like energies are listed together. Atoms beyond Ne have that basis uncontracted, and SBKJC core potentials, after Huo and Kim (Chem. Phys. Lett. 319, 576). Ionisation from those cores is left out. Ba's 5p shell would add 12% to BaF2's peak.", "on_G₀W₀'s_levels": "The same sum, on ωB97X-D3(BJ)'s orbitals in that basis, with their binding energies from PySCF's G₀W₀ (density-fitted, by analytic continuation), and with no level moved. Each estimates a band of the photoelectron spectrum, without spin–orbit coupling, though beyond about 20 eV a real band often breaks up into satellites. Levels that DFT puts deeper than 40 eV only keep DFT's energies, and are marked so. A level's make-up is Löwdin's, in the free atoms' orbitals.", "dipole_and_polarisability": "ωB97M-V without its VV10 term, in PySCF, with all electrons in x2c-TZVPPall and diffuse functions. The polarisability is the electronic part alone, from the dipole in small static fields."}, "checks_against_measurements": ["On 13 measured peak cross sections of main-group molecules (etchants, CO2 and halides of Si, Ga, Ge and Sn), BEB on Hartree–Fock's levels is off by a mean of 1.54 Å² (20.6%), and it misses the limits that were set beforehand (20% in values, 50% in their differences, and 85% of those with the right sign). Its mean signed error is -9.8%, and its largest is 3.71 Å². Its differences between related molecules are 38% off, and 10 of the 11 that are clearly not zero have the right sign. On those 13, BEB on G₀W₀'s levels is off by 22.7%, and misses the limits too. On 7 more (alcohols, oxides of nitrogen and C2H2), which are too few to judge, the two are off by 12.5% and 20.6%, or 16.1% and 19.5% with a rough value for SiMe4.", "The rates, and the cross sections away from the peak, aren't checked.", "On 240 measured photoelectron bands up to 20 eV, of 50 small closed-shell molecules with no metal (matched in order), G₀W₀ is off by a mean of 0.24 eV (1.6%) and at most 1.0 eV, which passes the limit of 3% that was set beforehand. On 58 measured first bands of closed shells, many with heavy atoms, G₀W₀ is off by a mean of 0.15 eV (1.3%) and at most 0.5 eV, which passes the limit of 3% that was set beforehand. Radicals' aren't checked.", "On 16 measured polarisabilities (of hydrides, halides, three metallocenes and OsO4), ωB97M-V is off by a mean of 0.31 Å³ (3.6%), which passes the limit of 6% that was set beforehand, as do its trends. It had no case like this one, so this counts as unchecked."], "doubts": ["Some of these results are doubtful; see the notes after them."], "vertical_ionisation_energy_eV": {"ωB97M-V": 6.75, "PBE0-D3(BJ)": 6.79, "r²SCAN-D4": 6.81, "B2GP-PLYP-D3(BJ)": 6.94, "CCSD(T)": 6.93}, "Hartree–Fock_orbitals_[binding_eV,kinetic_eV,electrons]": [[7.0, 48.2, 4], [7.0, 56.8, 2, "moved to the ionisation energy"], [26.1, 79.2, 2], [552.9, 794.5, 2]], "BEB_cross_section_Å²": {"8 eV": 0.762, "10 eV": 2.14, "12 eV": 3.32, "15 eV": 4.69, "20 eV": 6.2, "30 eV": 7.72, "50 eV": 8.54, "70 eV": 8.39, "100 eV": 7.77, "200 eV": 5.84, "500 eV": 3.31, "1000 eV": 1.97}, "its_peak": {"eV": 54, "Å²": 8.55}, "BEB_rate_coefficient_for_Maxwellian_electrons_m³_per_s": {"kT = 2 eV": {"value": 2.1e-15, "with_the_methods'_highest_and_lowest_ionisation_energies": [2e-15, 2.1e-15]}, "kT = 3 eV": {"value": 8.9e-15, "with_the_methods'_highest_and_lowest_ionisation_energies": [8.6e-15, 8.9e-15]}, "kT = 5 eV": {"value": 3.2e-14, "with_the_methods'_highest_and_lowest_ionisation_energies": [3.1e-14, 3.2e-14]}, "kT = 10 eV": {"value": 9.9e-14, "with_the_methods'_highest_and_lowest_ionisation_energies": [9.7e-14, 9.9e-14]}}, "on_G₀W₀'s_levels": {"G₀W₀_levels_[binding_eV,kinetic_eV,electrons,make-up]": [[5.8, 56.1, 2, "80% O 2p"], [6.2, 49.9, 4, "91% O 2p"], [21.1, 81.0, 2, "96% O 2s"], [517.1, 793.8, 2, "100% O 1s", "DFT's"]], "BEB_cross_section_Å²": {"8 eV": 1.76, "10 eV": 3.42, "12 eV": 4.76, "15 eV": 6.28, "20 eV": 7.92, "30 eV": 9.58, "50 eV": 10.3, "70 eV": 10.1, "100 eV": 9.24, "200 eV": 6.88, "500 eV": 3.87, "1000 eV": 2.3}, "its_peak": {"eV": 50, "Å²": 10.3}, "BEB_rate_coefficient_for_Maxwellian_electrons_m³_per_s": {"kT = 2 eV": 3.8e-15, "kT = 3 eV": 1.4e-14, "kT = 5 eV": 4.5e-14, "kT = 10 eV": 1.3e-13}, "agreement": "Its first level, at 5.76 eV, is 15% below ωB97M-V's vertical ionisation energy. Its peak is 21% above that on Hartree–Fock's levels, and its rate at kT = 3 eV is 57% above theirs."}, "in_ωB97M-V": {"dipole_moment_D": 8.24, "mean_polarisability_Å³": 6.44}, "atoms_in_ωB97X-D3(BJ)_Å": "Ba 0.000 0.000 0.000; O -1.585 0.511 0.957", "notes_on_the_results": {"doubts": ["G₀W₀'s first level is over 10% from ωB97M-V's vertical ionisation energy, so the rates, which depend strongly on the threshold, are rougher than usual."]}, "run_times": ["ωB97X-D3(BJ) relaxations of a neutral species, with its vibrations, and its single points in four functionals and with spin–orbit coupling, and its ions at that structure, its Hartree–Fock orbitals and its dipole in small fields, in PySCF (2 atoms): 104 s on 4 vCPUs (AMD EPYC).", "ωB97X-D3(BJ) single points of a neutral and its cation, with the neutral's Hartree–Fock orbitals and G0W0 levels, in PySCF (2 atoms): 11 s on 4 vCPUs (AMD EPYC)."]}